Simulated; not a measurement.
{"material": "Cu(001) on Hf-ended HfB₂(0001) (aluminium diboride structure)", "family": "metal films on borides", "design": {"metal": "Cu(001)", "substrate": "HfB2(0001):Hf"}, "interface": "Cu(001) on Hf-ended HfB₂(0001) (aluminium diboride structure)", "metal_structure": "fcc", "model": "A clean film on a clean face, at 0 K. It is strained to a common cell with at least six of its atoms to a layer, and never to a smaller one or a multiple of that, even where the two lattices match, so it usually meets the face at many different sites. The work of adhesion is the work to part them, or twice the metal's surface energy if that is less. The contact angle follows from it by the Young–Dupré equation.", "method": "r²SCAN+rVV10 with PAW at 450 eV, in the DFT code. The learned potential PET-MAD searched for the face's reconstruction and the film's placing, and DFT relaxed the lowest that it found, with the ceramic's lower half held and the film's outer layers rigid. There is no dipole correction. Each material's crystal and surface energy, and an insulator's band edges, were calculated once beforehand, and aren't among this design's timed runs.", "check_against_measurements": {"summary": "The work of adhesion was compared with published wetting, mostly read at second hand (Samsonov 1973, Passerone 2006 and 2007, and others). Nearly all is of liquid drops, whose works were divided by 0.78, the median ratio of the liquids' measured tensions to the calculated surface energies. On 18 pairs, changes were 1.21 J/m² off, against 1.36 for predicting none. All 18 were calculated to wet fully, though 13 were measured at over 90°, perhaps on oxidised faces. Each value is then twice the metal's surface energy, whatever the substrate. With one disputed pair, Cu on TiB₂, the method is no better than predicting no change. The height is unchecked. Those pairs are all on TiB₂, ZrB₂ and HfB₂, so the other borides are unchecked, as are films of Sb, Bi and compounds.", "properties": {"work of adhesion": {"bar": "missed, with an error in a change of 1.21 J/m² where at most 0.45 was allowed, and 55% of signs right where 80% were needed", "least_change_taken_as_resolved": "1.3 J/m²"}}}, "known_limit": "The work to part is the strained film's, while the metal's surface energy is the unstrained one. The contact angle, the cap on the work of adhesion and any interface energy therefore mix the two, and may be biased where the strain changes the film's area by over 5%, as it does in this cell. The size of that bias wasn't calculated.", "work_of_adhesion_J_per_m2": 4.04, "work_to_part_J_per_m2": 4.18, "work_to_part_before_sides_relax_J_per_m2": 4.39, "work_to_part_by_PET_MAD_J_per_m2": 4.01, "given_back_as_sides_relax_J_per_m2": {"film": 0.19, "ceramic": 0.01}, "contact_angle_degrees": 0, "metal_surface_energy_J_per_m2": 2.02, "ceramic_surface_energy_mean_of_both_faces_J_per_m2": 4.41, "first_layer_above_highest_ceramic_atom_angstrom": 2.3, "first_layer_to_nearest_ceramic_atom": {"Cu–Hf": {"least_angstrom": 2.56, "mean_angstrom": 2.67, "film_atoms": 16, "film_atoms_near_the_least": 16, "near_means_within_angstrom": 0.35}, "Cu–B": {"least_angstrom": 3.94, "mean_angstrom": 4.09, "film_atoms": 16, "film_atoms_near_the_least": 14, "near_means_within_angstrom": 0.35}}, "in_the_top_angstrom_of_a_cell_of_the_bare_face": "1 Hf", "area_angstrom2": 93.5, "film_principal_strains": [-0.0245, -0.0555], "angle_as_laid_between_film_shortest_in_plane_bond_and_face_shortest_repeat_degrees": 4.0, "k_mesh": [5, 2, 1], "structure_relaxed_by_PET_MAD": {"cell_angstrom": [[4.699, 2.713, 0.0], [-10.963, 13.563, 0.0], [0.0, 0.0, 27.532]], "elements": ["Hf", "Hf", "Hf", "Hf", "Hf", "Hf", "Hf", "Hf", "Hf", "Hf", "Hf", "B", "B", "B", "B", "B", "B", "B", "B", "B", "B", "B", "B", "B", "B", "B", "B", "B", "B", "B", "B", "B", "B", "Hf", "Hf", "Hf", "Hf", "Hf", "Hf", "Hf", "Hf", "Hf", "Hf", "Hf", "B", "B", "B", "B", "B", "B", "B", "B", "B", "B", "B", "B", "B", "B", "B", "B", "B", "B", "B", "B", "B", "B", "Hf", "Hf", "Hf", "Hf", "Hf", "Hf", "Hf", "Hf", "Hf", "Hf", "Hf", "B", "B", "B", "B", "B", "B", "B", "B", "B", "B", "B", "B", "B", "B", "B", "B", "B", "B", "B", "B", "B", "B", "Cu", "Cu", "Cu", "Cu", "Cu", "Cu", "Cu", "Cu", "Cu", "Cu", "Cu", "Cu", "Cu", "Cu", "Cu", "Cu", "Cu", "Cu", "Cu", "Cu", "Cu", "Cu", "Cu", "Cu", "Cu", "Cu", "Cu", "Cu", "Cu", "Cu", "Cu", "Cu", "Cu", "Cu", "Cu", "Cu", "Cu", "Cu", "Cu", "Cu", "Cu", "Cu", "Cu", "Cu", "Cu", "Cu", "Cu", "Cu", "Cu", "Cu", "Cu", "Cu", "Cu", "Cu", "Cu", "Cu", "Cu", "Cu", "Cu", "Cu", "Cu", "Cu", "Cu", "Cu"], "positions_angstrom": [[-7.824, 13.577, 14.064], [-6.249, 10.836, 14.087], [-4.666, 13.579, 14.037], [-4.657, 8.143, 14.06], [-3.106, 10.823, 14.05], [-3.164, 5.408, 14.048], [-1.538, 8.144, 14.046], [-1.576, 2.756, 14.046], [-0.023, 5.437, 14.069], [-10.989, 13.566, 14.037], [1.545, 2.723, 14.083], [-7.816, 11.758, 12.364], [-6.249, 9.041, 12.363], [-4.685, 11.752, 12.368], [-4.692, 6.334, 12.345], [-3.118, 9.04, 12.353], [1.554, 6.331, 12.348], [-1.572, 6.33, 12.352], [3.118, 3.626, 12.36], [-0.008, 3.626, 12.356], [-6.262, 14.47, 12.359], [-9.404, 14.474, 12.364], [-6.255, 12.66, 12.37], [-4.687, 9.945, 12.358], [-7.815, 9.944, 12.36], [-3.126, 7.232, 12.349], [-1.55, 9.947, 12.349], [-1.576, 4.529, 12.352], [-0.007, 7.23, 12.345], [-0.012, 1.816, 12.362], [1.554, 4.527, 12.363], [-9.396, 12.667, 12.362], [3.121, 1.814, 12.363], [-7.83, 13.566, 10.631], [-6.259, 10.854, 10.634], [-4.695, 13.565, 10.632], [-4.695, 8.141, 10.62], [-3.127, 10.854, 10.625], [-3.134, 5.428, 10.619], [-1.565, 8.14, 10.621], [-1.571, 2.715, 10.624], [-0.004, 5.427, 10.62], [-0.002, 0.004, 10.629], [1.562, 2.716, 10.633], [-7.831, 11.755, 8.891], [-6.265, 9.042, 8.891], [-4.698, 11.755, 8.891], [-4.698, 6.33, 8.891], [-3.132, 9.042, 8.891], [1.566, 6.33, 8.891], [-1.566, 6.33, 8.891], [3.132, 3.617, 8.891], [0.0, 3.617, 8.891], [-6.265, 14.468, 8.891], [1.566, 0.904, 8.891], [-6.265, 12.659, 8.891], [-4.698, 9.947, 8.891], [-7.831, 9.947, 8.891], [-3.132, 7.234, 8.891], [-1.566, 9.947, 8.891], [-1.566, 4.521, 8.891], [0.0, 7.234, 8.891], [0.0, 1.808, 8.891], [1.566, 4.521, 8.891], [-9.397, 12.659, 8.891], [3.132, 1.808, 8.891], [-7.831, 13.563, 7.114], [-6.265, 10.851, 7.114], [-4.698, 13.563, 7.114], [-4.698, 8.138, 7.114], [-3.132, 10.851, 7.114], [-3.132, 5.425, 7.114], [-1.566, 8.138, 7.114], [-1.566, 2.713, 7.114], [0.0, 5.425, 7.114], [0.0, 0.0, 7.114], [1.566, 2.713, 7.114], [-7.83, 11.755, 5.5], [-6.264, 9.043, 5.5], [-4.698, 11.755, 5.5], [-4.698, 6.33, 5.5], [-3.132, 9.043, 5.5], [1.567, 6.33, 5.5], [-1.566, 6.33, 5.5], [3.133, 3.617, 5.5], [0.001, 3.617, 5.5], [-6.264, 14.468, 5.5], [1.567, 0.905, 5.5], [-6.265, 12.659, 5.5], [-4.699, 9.946, 5.5], [-7.832, 9.946, 5.5], [-3.133, 7.233, 5.5], [-1.567, 9.946, 5.5], [-1.567, 4.521, 5.5], [-0.001, 7.233, 5.5], [-0.001, 1.808, 5.5], [1.566, 4.521, 5.5], [-9.398, 12.659, 5.5], [3.132, 1.808, 5.5], [4.61, 6.528, 16.347], [3.665, 4.249, 16.341], [6.638, 5.36, 16.674], [2.723, 7.981, 16.405], [1.604, 5.69, 16.347], [0.613, 9.346, 16.349], [4.313, 9.842, 16.351], [0.26, 12.577, 16.345], [-1.442, 10.732, 16.345], [2.188, 11.209, 16.465], [-1.707, 13.81, 16.699], [-3.42, 12.174, 16.34], [-3.693, 14.939, 16.328], [-0.832, 15.958, 16.459], [-5.172, 16.737, 16.36], [-2.406, 17.659, 16.343], [6.386, 6.934, 18.405], [5.006, 4.842, 18.378], [3.674, 2.823, 18.411], [4.426, 8.234, 18.316], [3.068, 6.204, 18.315], [2.452, 9.572, 18.318], [1.103, 7.544, 18.31], [1.831, 12.934, 18.333], [0.471, 10.91, 18.328], [-0.88, 8.887, 18.321], [-0.094, 14.3, 18.393], [-1.49, 12.207, 18.406], [-2.115, 15.649, 18.423], [-3.47, 13.603, 18.415], [-3.965, 17.061, 18.404], [-5.378, 15.007, 18.288], [4.702, 6.521, 20.252], [3.331, 4.486, 20.252], [6.659, 5.164, 20.252], [2.744, 7.877, 20.252], [1.374, 5.842, 20.252], [0.786, 9.233, 20.252], [4.114, 9.912, 20.252], [0.199, 12.624, 20.252], [-1.172, 10.59, 20.252], [2.157, 11.268, 20.252], [-1.759, 13.981, 20.252], [-3.129, 11.946, 20.252], [-3.716, 15.337, 20.252], [-0.388, 16.015, 20.252], [-5.674, 16.693, 20.252], [-2.346, 17.372, 20.252], [6.366, 6.86, 22.032], [4.995, 4.825, 22.032], [3.625, 2.791, 22.032], [4.408, 8.216, 22.032], [3.038, 6.182, 22.032], [2.45, 9.572, 22.032], [1.08, 7.538, 22.032], [1.863, 12.963, 22.032], [0.493, 10.929, 22.032], [-0.878, 8.894, 22.032], [-0.095, 14.32, 22.032], [-1.465, 12.285, 22.032], [-2.052, 15.676, 22.032], [-3.423, 13.642, 22.032], [-4.01, 17.032, 22.032], [-5.38, 14.998, 22.032]]}, "structure_relaxed_by_DFT": {"cell_angstrom": [[4.699, 2.713, 0.0], [-10.963, 13.563, 0.0], [0.0, 0.0, 27.532]], "elements": ["Hf", "Hf", "Hf", "Hf", "Hf", "Hf", "Hf", "Hf", "Hf", "Hf", "Hf", "B", "B", "B", "B", "B", "B", "B", "B", "B", "B", "B", "B", "B", "B", "B", "B", "B", "B", "B", "B", "B", "B", "Hf", "Hf", "Hf", "Hf", "Hf", "Hf", "Hf", "Hf", "Hf", "Hf", "Hf", "B", "B", "B", "B", "B", "B", "B", "B", "B", "B", "B", "B", "B", "B", "B", "B", "B", "B", "B", "B", "B", "B", "Hf", "Hf", "Hf", "Hf", "Hf", "Hf", "Hf", "Hf", "Hf", "Hf", "Hf", "B", "B", "B", "B", "B", "B", "B", "B", "B", "B", "B", "B", "B", "B", "B", "B", "B", "B", "B", "B", "B", "B", "Cu", "Cu", "Cu", "Cu", "Cu", "Cu", "Cu", "Cu", "Cu", "Cu", "Cu", "Cu", "Cu", "Cu", "Cu", "Cu", "Cu", "Cu", "Cu", "Cu", "Cu", "Cu", "Cu", "Cu", "Cu", "Cu", "Cu", "Cu", "Cu", "Cu", "Cu", "Cu", "Cu", "Cu", "Cu", "Cu", "Cu", "Cu", "Cu", "Cu", "Cu", "Cu", "Cu", "Cu", "Cu", "Cu", "Cu", "Cu", "Cu", "Cu", "Cu", "Cu", "Cu", "Cu", "Cu", "Cu", "Cu", "Cu", "Cu", "Cu", "Cu", "Cu", "Cu", "Cu"], "positions_angstrom": [[-7.824, 13.572, 14.071], [-6.254, 10.827, 14.08], [-4.664, 13.575, 14.046], [-4.663, 8.14, 14.062], [-3.113, 10.816, 14.054], [-3.154, 5.403, 14.055], [-1.538, 8.149, 14.048], [-1.575, 2.749, 14.052], [-0.02, 5.432, 14.062], [-10.99, 13.554, 14.048], [1.547, 2.716, 14.075], [-7.817, 11.755, 12.38], [-6.252, 9.039, 12.38], [-4.687, 11.75, 12.384], [-4.69, 6.331, 12.365], [-3.12, 9.039, 12.366], [1.557, 6.328, 12.365], [-1.57, 6.33, 12.37], [3.12, 3.62, 12.378], [-0.006, 3.619, 12.371], [-6.263, 14.464, 12.378], [-9.403, 14.468, 12.382], [-6.255, 12.656, 12.387], [-4.687, 9.944, 12.372], [-7.816, 9.942, 12.377], [-3.123, 7.231, 12.37], [-1.55, 9.947, 12.367], [-1.571, 4.524, 12.367], [-0.002, 7.231, 12.362], [-0.008, 1.81, 12.38], [1.558, 4.522, 12.381], [-9.392, 12.663, 12.378], [3.123, 1.809, 12.378], [-7.829, 13.563, 10.644], [-6.259, 10.852, 10.646], [-4.695, 13.563, 10.648], [-4.694, 8.139, 10.638], [-3.127, 10.852, 10.641], [-3.131, 5.425, 10.638], [-1.564, 8.138, 10.638], [-1.569, 2.711, 10.642], [-0.002, 5.424, 10.637], [-0.001, -0.001, 10.646], [1.564, 2.712, 10.645], [-7.831, 11.755, 8.891], [-6.265, 9.042, 8.891], [-4.698, 11.755, 8.891], [-4.698, 6.33, 8.891], [-3.132, 9.042, 8.891], [1.566, 6.33, 8.891], [-1.566, 6.33, 8.891], [3.132, 3.617, 8.891], [0.0, 3.617, 8.891], [-6.265, 14.468, 8.891], [1.566, 0.904, 8.891], [-6.265, 12.659, 8.891], [-4.698, 9.947, 8.891], [-7.831, 9.947, 8.891], [-3.132, 7.234, 8.891], [-1.566, 9.947, 8.891], [-1.566, 4.521, 8.891], [0.0, 7.234, 8.891], [0.0, 1.808, 8.891], [1.566, 4.521, 8.891], [-9.397, 12.659, 8.891], [3.132, 1.808, 8.891], [-7.831, 13.563, 7.114], [-6.265, 10.851, 7.114], [-4.698, 13.563, 7.114], [-4.698, 8.138, 7.114], [-3.132, 10.851, 7.114], [-3.132, 5.425, 7.114], [-1.566, 8.138, 7.114], [-1.566, 2.713, 7.114], [0.0, 5.425, 7.114], [0.0, 0.0, 7.114], [1.566, 2.713, 7.114], [-7.83, 11.755, 5.5], [-6.264, 9.043, 5.5], [-4.698, 11.755, 5.5], [-4.698, 6.33, 5.5], [-3.132, 9.043, 5.5], [1.567, 6.33, 5.5], [-1.566, 6.33, 5.5], [3.133, 3.617, 5.5], [0.001, 3.617, 5.5], [-6.264, 14.468, 5.5], [1.567, 0.905, 5.5], [-6.265, 12.659, 5.5], [-4.699, 9.946, 5.5], [-7.832, 9.946, 5.5], [-3.133, 7.233, 5.5], [-1.567, 9.946, 5.5], [-1.567, 4.521, 5.5], [-0.001, 7.233, 5.5], [-0.001, 1.808, 5.5], [1.566, 4.521, 5.5], [-9.398, 12.659, 5.5], [3.132, 1.808, 5.5], [4.645, 6.523, 16.311], [3.617, 4.283, 16.357], [6.664, 5.344, 16.611], [2.736, 7.932, 16.393], [1.571, 5.748, 16.332], [0.63, 9.306, 16.341], [4.246, 9.844, 16.324], [0.204, 12.59, 16.318], [-1.427, 10.672, 16.338], [2.123, 11.213, 16.409], [-1.754, 13.844, 16.629], [-3.392, 12.148, 16.339], [-3.745, 14.969, 16.326], [-0.807, 15.952, 16.438], [-5.225, 16.762, 16.349], [-2.381, 17.644, 16.34], [6.383, 6.927, 18.349], [5.012, 4.847, 18.34], [3.665, 2.824, 18.386], [4.419, 8.231, 18.298], [3.067, 6.202, 18.298], [2.441, 9.569, 18.275], [1.082, 7.538, 18.285], [1.812, 12.941, 18.311], [0.459, 10.908, 18.306], [-0.904, 8.889, 18.279], [-0.117, 14.3, 18.348], [-1.499, 12.22, 18.347], [-2.121, 15.655, 18.386], [-3.476, 13.604, 18.389], [-3.974, 17.059, 18.371], [-5.387, 15.006, 18.281], [4.695, 6.52, 20.213], [3.325, 4.486, 20.213], [6.653, 5.164, 20.213], [2.737, 7.877, 20.213], [1.367, 5.842, 20.213], [0.78, 9.233, 20.213], [4.108, 9.911, 20.213], [0.192, 12.624, 20.213], [-1.178, 10.59, 20.213], [2.15, 11.268, 20.213], [-1.765, 13.98, 20.213], [-3.136, 11.946, 20.213], [-3.723, 15.337, 20.213], [-0.395, 16.015, 20.213], [-5.681, 16.693, 20.213], [-2.353, 17.371, 20.213], [6.359, 6.86, 21.994], [4.989, 4.825, 21.994], [3.618, 2.791, 21.994], [4.402, 8.216, 21.994], [3.031, 6.181, 21.994], [2.444, 9.572, 21.994], [1.073, 7.538, 21.994], [1.856, 12.963, 21.994], [0.486, 10.929, 21.994], [-0.884, 8.894, 21.994], [-0.101, 14.32, 21.994], [-1.472, 12.285, 21.994], [-2.059, 15.676, 21.994], [-3.429, 13.641, 21.994], [-4.017, 17.032, 21.994], [-5.387, 14.998, 21.994]]}, "work_of_adhesion_is_capped": "The calculated work to part is larger than the metal's own work of cohesion, so the work of adhesion is the latter. The work to part is the interface's, and a margin of under about 0.1 J/m² doesn't settle which would break first.", "run_times": ["search of a film's placings with PET-MAD (163 atoms): 66 s on 16 vCPUs (Intel Xeon).", "r²SCAN+rVV10 relaxation of a slab, 5 runs (64 to 163 atoms): 77 to 748 s each on 16 vCPUs (AMD EPYC)."]}